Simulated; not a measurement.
{"film": "amorphous Ga–Zn oxide (Ga:Zn = 1:1)", "defect": "a proton", "series": "Protons in whole cells of amorphous In–Ga–Zn oxides, from film to film", "method": "Plane-wave PAW DFT in our DFT code, at the one k-point (¼, ¼, ¼) and at the film's own fixed lattice. r²SCAN found the structures, with the middle of a smooth cutoff at 330 eV in the searches and then at 540 eV. HSE06, DD-PBE0 and HISS are single points at those structures, at 510 eV. DD-PBE0 has 1/ε∞ = 0.306 of exact exchange, by the film's calculated ε∞, and HISS is a double range-separated hybrid. An even number of electrons was relaxed without spin, and then tested for a lower magnetic state in r²SCAN, but not in the hybrids. \"HSE06, relaxed\" has each structure converged again in HSE06. The search alone was at the k-point (½, ½, ½). A site is named by the metals about its O in the perfect film. The proton was relaxed from three starts on every O, and from more on the lower ones, with no anneal of the film. The hydride was relaxed in holes throughout the cell, and again about the lowest. A minimum or a hop wasn't kept if its atoms that move over 0.5 Å are 20 or more, and form a chain across the cell, and so join their own images. A glass can relax for good when it's disturbed. So at low or limiting minima the defect was undone and the film relaxed, and any gain of over 0.05 eV was added back there, and at each minimum that is nearer to that film than to the first. That test can miss a gain, so a low site may still owe some of its depth to one. It can also find a gain that a form hadn't taken, which puts that form too high. H⁻ was also searched at a few single sites of the same cell, at (¼, ¼, ¼) and with its hops. The lowest of those forms count too where, after tests for a chain and for a gain, they lie clearly under the others in r²SCAN or in a hybrid's single point. At −1, H was also searched throughout the cell as a hydroxyl beside two electrons that metals trap, mostly by drawing two metals together as the O between them made way. That search was at (¼, ¼, ¼), and passed over any form whose undoing left the glass itself lower. Each such form has its own correction for images. It had no hops, so how fast it arises is unknown. The table's energies are r²SCAN single points at 540 eV on the search's structures. An O's lowest minimum may also be one that the search for hops came upon, and the low sites were searched hardest. The cell's lowest were relaxed again at 540 eV. A linear fit of ours, of the hybrids' energies to interatomic distances, then picked any further minima of charge +1 that a hybrid might put under the lowest, and up to three of those were converged too. One was passed over if it lay in another relaxed film, or if its own or a neighbour's undoing showed a gain in r²SCAN, or by that fit one of over half its depth in a hybrid. No value is the fit's. A formation energy has the Fermi level at the same method's conduction edge, with the atoms at rest, counts O from ½O₂ and H from ½H₂, and has Kumagai and Oba's correction for a charge's images, as the mean over the cell's converged structures at that charge. The level is the Fermi level at which the lowest forms that were found at the two charges tie, wherever they lie in the cell. It's counted from that edge, so one in the gap is negative. Lengths, charges and harmonic wavenumbers are r²SCAN's. In, Ga and Zn count as bonded to O within 2.65, 2.35 and 2.5 Å, and to H within 2.45, 2.2 and 2.25. A bond to O is broken or made if it passes that by 0.15 Å on both sides.", "film's_making": "The film is modelled by 8 cubic, periodic and stoichiometric cells of 162 atoms, with no surface and no hydrogen of their own. A learned potential cooled each from a melt, at 10 K/ps from 1,900 to 700 K, at no pressure. r²SCAN relaxed the cells to zero pressure, though a cube keeps a shear stress of about 1 GPa, and aged them: it put a vacancy (neutral, and +2) or a proton at each O, or a hydride beside each metal atom, relaxed, undid that and relaxed again, and kept any form that was over 0.04 eV lower with no O–O or metal–metal bond. A wider search can still find lower ones. A sputtered or ALD film isn't made so, and its structure may differ.", "known_errors": "In six cells of different compositions, r²SCAN's search for the proton went on with more starts at every O and about 70% more hops, which lowered the lowest site in one, by 0.06 eV. An anneal by a learned potential, of 32 ps at up to 900 K, then led to a deeper site in two, by 0.12 and 0.18 eV (9 and 15% of the long-range barrier), or in all six, by up to 0.5, if changes that span the cell count. None of those cells was of lowered density. Some of a site's depth in a hybrid may be a gain of the film's that r²SCAN lacks. The remaining tests were of defects at single sites in such films. Forms in five compositions were relaxed again in cells eight times as large, in r²SCAN at the lower cutoff and with no new search. Some bare vacancies then gave their electrons to the band, and fell by 0.4 to 1.5 eV (30% of r²SCAN's gap or more), so the small cell can hold forms that a film wouldn't. They were all three neutral ones whose filled level lay within 0.3 eV of the conduction edge, three of 13 from there to 0.7, and seven of nine at +1 within 0.6, but none of 13 deeper forms. With electrons kept at the defect, 39 levels moved by 0.05 eV (root mean square; 4% of that gap), and 81 formation energies by 0.06, but 20 others, in which more than five atoms move over 0.5 Å, by 0.18 (15%). At the same structures, 16 r²SCAN levels differed in VASP by 0.04 eV, and 40 formation energies by 0.07 (root mean squares; 3 and 5% of the gap). From each method's conduction edge, 29 levels lay on average 0.57 eV higher in r²SCAN than in the RPA with G₀W₀'s edge, and 0.40 higher in HSE06 (19 and 14% of G₀W₀'s gap). DD-PBE0's and HISS's differed from the RPA's by 2 and 5% of it (root mean squares), though their gaps are 17% wider. Those tests were made before the hydroxyl was searched at −1. With about twice the starts its energy stayed within 0.05 eV at 17 of 24 sites, fell at six, by up to 0.3 eV (about 25% of r²SCAN's gap), and rose at one, by 0.4. A site then also starts from the whole cell's other minima, which lowered about one in eight, by a median of 0.3 eV and up to 1.2. Others may be missed by as much. In cells eight times as large, 20 forms with two electrons trapped beside one H were relaxed again too. Five of the nine whose filled level lay over r²SCAN's conduction edge or within 0.3 eV of it gave them to the band, but none of 11 deeper ones. With their electrons kept, their levels moved by 0.05 eV (root mean square; 3% of r²SCAN's gap). With the hydroxyl, 13 r²SCAN levels differed in VASP by 0.02 eV (2% of the gap), and 11 lay on average 0.57 eV over the RPA's, HSE06's 0.36 over, DD-PBE0's 0.04 under and HISS's 0.06 over (19, 12, 1 and 2% of G₀W₀'s gap). The correction for images puts its whole charge at the H, which by a model of two point charges lowers its level by about 0.02 eV.", "lab_check": "We found no measured thermodynamic level or formation energy of this defect in an amorphous film, so those and their trends with composition are unchecked. r²SCAN and HSE06 make H a shallow donor in crystalline ZnO, In₂O₃ and β-Ga₂O₃, as H or muonium is observed to be, while DD-PBE0 and HISS put its (+1/−1) level 0.3 eV under β-Ga₂O₃'s conduction edge. In dense amorphous InGaZnO₄ each method makes the lowest H⁺ stabler than the lowest H⁻ up to the conduction edge, in all eight cells, and in HSE06 no neutral atom was stable at any of 58 sites, as measured carriers and muons imply. A hydroxyl beside two trapped electrons, which was searched after that check, is stabler than the cell's lowest H⁺ at the edge in one of them in DD-PBE0 and HISS, and in none in r²SCAN or HSE06. With no bar set, H⁻'s filled level there (at the 50 or so sites where it stood out from the valence band) was on average 27% shallower in HSE06 than a measured state that grows with H but may be OH's, and 3 to 6% deeper in HISS and DD-PBE0. Five of hydrogen's harmonic wavenumbers in crystalline ZnO and In₂O₃ were 5.3% from measured ones in r²SCAN (root mean square, with the stretches' anharmonicity taken out), which just misses our bar of 5%. HSE06's gap of amorphous InGaZnO₄ is 21% under measured ones, and DD-PBE0's and HISS's are 8 to 9% over.", "cell": {"name": "cell 5", "atoms": "Ga36 Zn36 O90", "side_Å": 12.7, "film's_density_g/cm³": 5.17, "defects_per_cm³": "5e+20"}, "table_in_r²SCAN": {"columns": "the O and its metals; and at its lowest minimum, H's distances to that O and to the next in Å, the furthest move of an atom of the film in Å, and the energy. Energies are in eV, over the table's lowest.", "rows": ["72 Ga2Zn 0.979 2.32 0.3 0.72", "73 GaZn3 0.973 1.95 1.3 0.36", "74 GaZn3 0.983 1.72 0.9 0.43", "75 GaZn2 0.973 2.31 0.3 0.88", "76 GaZn2 0.990 1.81 1.4 0.42", "77 Ga2Zn 0.976 2.44 0.6 0.74", "78 Ga2Zn 0.983 1.87 0.7 0.28", "79 Ga3 0.973 2.46 0.7 1.18", "80 Ga2Zn 0.977 2.43 0.2 0.79", "81 Ga3 0.985 1.92 0.3 1.99", "82 GaZn2 0.983 2.17 0.8 0.67", "83 Ga3 0.981 1.99 0.5 1.32", "84 Ga2Zn 0.969 2.69 0.4 0.68", "85 Ga2Zn 1.040 1.55 0.6 0.53", "86 Ga3 0.986 1.84 1.3 0.54", "87 Ga2Zn 0.981 2.08 0.6 0.57", "88 GaZn2 0.972 2.40 0.7 0.27", "89 GaZn3 0.982 1.71 0.5 0.83", "90 Ga2Zn 0.995 1.64 0.8 0.84", "91 Ga2Zn2 0.978 2.36 0.6 1.12", "92 Ga2Zn 0.989 1.89 0.5 0.36", "93 Zn3 0.969 2.51 1.1 0.13", "94 Ga2Zn2 0.992 1.74 0.4 0.98", "95 Ga2Zn 1.034 1.60 0.7 0.82", "96 GaZn2 0.988 1.75 0.6 0.34", "97 GaZn2 0.986 1.75 1.0 0.31", "98 Ga2Zn 0.970 2.61 0.4 0.98", "99 Ga2Zn 1.031 1.62 0.8 1.27", "100 Ga2Zn 1.032 1.57 0.9 0.55", "101 Ga2Zn 1.030 1.67 0.3 0.98", "102 Ga3 1.001 1.81 1.3 0.97", "103 GaZn3 0.991 1.76 0.5 0.69", "104 Ga2Zn2 0.977 2.08 0.5 1.25", "105 GaZn2 0.989 1.77 0.5 0.38", "106 GaZn2 0.984 2.10 0.3 0.58", "108 GaZn2 0.993 1.69 1.1 0.21", "109 GaZn3 0.991 1.81 1.5 0.15", "110 GaZn2 0.983 1.96 0.9 0.27", "111 Ga2Zn2 0.995 1.70 0.6 0.50", "112 GaZn3 0.979 1.96 1.8 0.47", "113 GaZn3 0.988 1.71 0.6 1.15", "114 GaZn2 0.981 2.12 0.5 0.44", "115 Ga2Zn 0.977 1.98 0.3 1.02", "116 Ga2Zn 0.998 1.68 1.1 0.67", "117 Ga2Zn2 0.974 2.44 0.5 1.13", "118 Ga3Zn 0.993 1.72 0.8 0.85", "119 GaZn2 1.000 1.68 0.5 0.49", "120 Ga2Zn 0.964 2.22 1.2 0.20", "121 GaZn2 0.966 2.48 1.7 0.00", "122 GaZn2 0.975 2.43 0.5 0.95", "123 GaZn3 0.997 1.66 1.2 1.06", "124 GaZn3 1.023 1.47 0.6 1.30", "125 GaZn3 0.970 2.41 0.7 1.16", "126 Ga2Zn 0.994 1.72 0.3 0.80", "127 Ga2Zn 0.977 2.10 0.4 0.64", "128 Ga2Zn 1.046 1.43 0.5 0.59", "129 GaZn3 0.979 1.92 0.6 0.29", "130 GaZn2 0.969 2.20 0.6 0.65", "131 GaZn2 1.027 1.56 0.5 1.13", "132 Ga2Zn 0.987 1.90 1.3 0.58", "133 GaZn2 0.986 1.96 0.6 0.08", "134 Ga2Zn 1.039 1.49 0.3 0.87", "135 Ga2Zn2 0.984 1.71 1.3 0.12", "136 Ga2Zn 1.008 1.67 0.5 0.68", "137 Ga2Zn2 0.988 1.74 0.5 1.14", "138 Ga2Zn 0.980 2.56 0.5 1.10", "139 Ga3Zn 1.066 1.39 0.7 1.34", "140 Zn4 0.977 2.12 1.2 0.28", "141 GaZn2 0.978 2.10 0.6 0.52", "142 GaZn2 0.986 1.86 0.7 0.10", "143 Ga2Zn 0.981 2.22 0.6 0.72", "144 Ga2Zn 0.969 2.20 0.9 0.15", "145 Ga2Zn 1.031 1.67 0.7 1.19", "146 GaZn2 1.011 1.62 0.6 0.35", "147 Ga2Zn2 1.015 1.67 0.6 1.04", "148 Ga2Zn 0.994 1.80 2.1 0.40", "149 Ga2Zn 0.998 1.73 1.5 0.52", "150 GaZn3 1.039 1.47 1.0 0.64", "151 Ga2Zn2 0.979 2.02 1.1 0.51", "152 Ga2Zn 0.972 2.65 0.3 1.33", "153 GaZn3 1.004 1.64 1.2 0.47", "154 Ga2Zn 0.971 2.24 0.9 0.92", "155 Ga2Zn 0.977 1.85 0.8 0.59", "156 GaZn3 0.991 1.71 1.0 0.98", "157 Ga3 0.978 2.39 0.3 1.49", "158 GaZn3 1.002 1.69 1.1 0.57", "159 GaZn2 0.992 1.87 0.5 0.12", "160 Ga2Zn 0.988 2.07 0.3 0.99", "161 Ga2Zn 1.007 1.69 2.1 0.39"], "mean_eV": 0.7, "standard_deviation_eV": 0.38, "mean_by_metals_eV": {"GaZn2": "0.44 at 21 sites", "GaZn3": "0.70 at 15 sites", "Ga2Zn": "0.72 at 34 sites", "Ga2Zn2": "0.87 at 9 sites", "Ga3": "1.25 at 6 sites"}}, "O_on_which_no_minimum_was_kept": {"Ga2Zn": 1}, "cell's_gap_eV": {"r²SCAN": 1.92, "HSE06": 3.17, "DD-PBE0": 4.44, "HISS": 4.1, "HSE06, relaxed": 3.19}, "lowest_at_charge_+1": [{"site": "O 121 (GaZn2)", "its_metals_in_the_perfect_film_(and_how_many_O_each_has)": "Ga at 1.83 Å (4 O), Zn at 1.90 Å (3 O), Zn at 1.96 Å (4 O)", "hydrogen_is": "a hydroxyl", "hydrogen": [{"nearest_O_Å": 0.966, "next_O_Å": 2.48, "between_those_O_Å": 3.17, "nearest_O's_metals": "Ga at 1.87 Å (4 O), Zn at 2.00 Å (4 O)", "Bader_charge_e": 0.6}], "H's_wavenumbers_cm⁻¹": [3746, 926, 533], "film's_change": {"furthest_move": "Zn by 1.67 Å", "move_over_0.5_Å": "2 Zn, 1 Ga and 2 O", "bonds_broken": "2 Ga–O and 2 Zn–O", "bonds_made": "1 Ga–O and 4 Zn–O"}, "atoms_within_3.5_Å_xyz": "H 0.00 0.00 0.00; O -0.64 -0.66 -0.30; Ga -0.61 -2.12 0.86; O 1.67 -0.16 1.82; Zn -0.59 -1.15 -2.23; O 2.68 0.97 -0.83; Ga 3.11 -0.01 0.67; Zn 1.39 1.57 2.61; O -0.33 -1.99 2.69; O 1.19 -1.29 -2.91; O 0.65 -3.35 0.43", "formation_energy_eV": {"r²SCAN": -0.56, "HSE06": -0.31, "DD-PBE0": 0.18, "HISS": 0.02}}, {"site": "O 121 (GaZn2)", "its_metals_in_the_perfect_film_(and_how_many_O_each_has)": "Ga at 1.83 Å (4 O), Zn at 1.90 Å (3 O), Zn at 1.96 Å (4 O)", "hydrogen_is": "a hydroxyl", "hydrogen": [{"nearest_O_Å": 0.961, "next_O_Å": 2.82, "between_those_O_Å": 3.22, "nearest_O's_metals": "Ga at 1.86 Å (4 O), Zn at 1.98 Å (4 O)", "Bader_charge_e": 0.6}], "H's_wavenumbers_cm⁻¹": [3828, 888, 523], "film's_change": {"furthest_move": "Zn by 1.72 Å", "move_over_0.5_Å": "2 Zn, 1 Ga and 1 O", "bonds_broken": "1 Ga–O and 2 Zn–O", "bonds_made": "1 Ga–O and 4 Zn–O"}, "atoms_within_3.5_Å_xyz": "H 0.00 0.00 0.00; O 0.25 -0.86 -0.34; Ga 0.28 -2.27 0.87; Zn 0.28 -1.34 -2.27; O -1.82 -0.47 2.10; O -1.40 2.34 -0.94; Zn -2.77 -1.43 0.73; O 2.65 -0.36 1.89; O -3.04 -0.73 -1.07; Zn -2.99 1.15 -0.99; O -1.51 -2.96 0.67; O 0.58 -2.14 2.70", "notes": ["Converging it again in HSE06 moved an atom by 0.9 Å, to the same structure as another site, so the two count once in relaxed HSE06."]}], "lowest_H⁻_at_charge_−1,_from_150_starts": [{"hydrogen_is": "H on metal", "hydrogen": [{"nearest_O_Å": 2.592, "its_metals": "Zn at 1.64 Å (3 O), Zn at 1.64 Å (3 O)", "Bader_charge_e": -0.44}], "H's_wavenumbers_cm⁻¹": [1854, 841, 492], "film's_change": {"furthest_move": "Zn by 1.39 Å", "move_over_0.5_Å": "2 Zn and 2 O", "bonds_broken": "3 Zn–O", "bonds_made": "4 Zn–O"}, "atoms_within_3.5_Å_xyz": "H 0.00 0.00 0.00; Zn 1.44 -0.09 0.77; Zn -1.00 -0.76 -1.06; O -0.05 2.59 -0.11; O 0.52 0.71 2.53; Ga -1.68 2.00 -0.64; O -2.17 -1.69 0.53; O -1.74 0.81 -2.04; O -0.20 -2.32 -1.72; O 2.70 1.20 0.01; Ga 0.17 2.44 1.72; O -2.63 1.28 0.77; O 2.57 -1.67 0.77; Ga -3.09 -0.35 1.39; O 0.20 -3.16 1.34", "formation_energy_eV": {"r²SCAN": 0.26, "HSE06": 0.03, "DD-PBE0": -0.52, "HISS": -0.4, "HSE06, relaxed": 0.01}, "notes": ["It came from the search at a single site, whose runs are in that one's record.", "The film doesn't go back once this form is undone, but in r²SCAN stays 0.15 eV over where it began, which could hide a gain of its own."]}, {"hydrogen_is": "H on metal", "hydrogen": [{"nearest_O_Å": 2.439, "its_metals": "Ga at 1.64 Å (4 O), Zn at 1.73 Å (3 O)", "Bader_charge_e": -0.45}], "H's_wavenumbers_cm⁻¹": [1771, 984, 706], "film's_change": {"furthest_move": "Zn by 0.67 Å", "move_over_0.5_Å": "1 Zn", "bonds_broken": "1 Zn–O"}, "atoms_within_3.5_Å_xyz": "H 0.00 0.00 0.00; Ga 0.52 1.41 -0.64; Zn 0.00 -1.61 -0.64; O -1.86 -1.58 -0.12; O 1.25 1.85 1.14; O 2.09 0.70 -1.43; O -0.57 1.24 -2.31; O -2.38 1.33 -0.05; Ga -2.75 -0.29 0.84; O 0.70 -2.80 0.72; O 0.60 -0.67 2.94; O 0.59 -1.80 -2.44; Ga 1.57 -1.90 2.06; Ga -2.37 1.10 -1.92; Zn 1.43 0.99 2.83; O 0.28 3.30 -0.70; O 3.03 -1.14 1.23", "formation_energy_eV": {"r²SCAN": 0.37, "HSE06": 0.16, "DD-PBE0": -0.38, "HISS": -0.26, "HSE06, relaxed": 0.15}}, {"hydrogen_is": "H on metal", "hydrogen": [{"nearest_O_Å": 2.515, "its_metals": "Zn at 1.68 Å (4 O), Zn at 1.73 Å (4 O)", "Bader_charge_e": -0.43}], "H's_wavenumbers_cm⁻¹": [1379, 1199, 722], "film's_change": {"furthest_move": "O by 0.88 Å", "move_over_0.5_Å": "4 O", "bonds_broken": "2 Zn–O", "bonds_made": "3 Zn–O"}, "atoms_within_3.5_Å_xyz": "H 0.00 0.00 0.00; Zn -0.43 0.23 -1.60; Zn 1.64 0.55 0.00; O 1.59 -0.61 -1.85; O -0.05 2.24 1.31; Ga -1.75 1.84 0.64; O -1.72 1.80 -1.18; O 1.92 0.33 1.97; O -2.66 0.38 1.26; Ga 1.66 -2.26 -1.06; O -1.62 -0.97 -2.50; O 1.82 -2.41 0.84; O 0.05 -3.09 -0.94; O 2.20 2.09 -1.18; Zn -0.11 -3.28 0.97; O -1.16 -2.27 2.30; Zn -1.91 -0.38 2.84", "formation_energy_eV": {"r²SCAN": 0.53, "HSE06": 0.33, "DD-PBE0": -0.2, "HISS": 0.01, "HSE06, relaxed": 0.27}}], "level_(+1/−1)_with_H⁻_alone_at_−1,_from_the_conduction_edge_eV": {"r²SCAN": 0.41, "HSE06": 0.17, "DD-PBE0": -0.35, "HISS": -0.21, "HSE06, relaxed": 0.15}, "methods_agree_on_its_sign": false, "lowest_hydroxyls_beside_two_trapped_electrons_at_charge_−1,_from_370_starts": [{"hydrogen_is": "a hydroxyl", "hydrogen": [{"nearest_O_Å": 1.015, "next_O_Å": 1.55, "between_those_O_Å": 2.55, "nearest_O's_metals": "Zn at 2.01 Å (3 O), Ga at 2.03 Å (4 O), Zn at 2.07 Å (4 O)", "Bader_charge_e": 0.63}], "trapped_electrons": {"of_the_highest_filled_level": "Ga with 3 O has 18% (and gains 0.60 e), Ga with 4 O has 17% (and gains 0.54 e)", "closest_of_those_metals": "Ga–Ga at 2.48 Å, against 3.10 in the perfect film"}, "H's_wavenumbers_cm⁻¹": [2748, 1162, 1116], "film's_change": {"furthest_move": "O by 1.71 Å", "move_over_0.5_Å": "3 O and 1 Zn", "bonds_broken": "1 Ga–O and 2 Zn–O", "bonds_made": "3 Zn–O"}, "atoms_within_3.5_Å_xyz": "H 0.00 0.00 0.00; O 0.85 0.42 -0.36; O -1.04 -0.77 0.86; Zn 1.33 1.51 1.26; Zn 2.32 -0.94 0.17; Ga 0.68 1.43 -2.11; Zn -0.35 -2.64 0.55; O -0.81 2.38 -1.28; O -0.63 0.19 -2.81; Ga -2.83 -0.42 0.54; Zn -0.82 -0.63 2.80; Ga -0.45 -1.60 -2.55; O 2.42 0.14 1.86; O 1.52 -2.68 0.08; O -1.28 -2.59 -1.27; O -2.98 0.01 -1.29; Ga -2.29 1.54 -2.03; O 0.64 3.22 1.11", "formation_energy_eV": {"r²SCAN": 0.15, "HSE06": -0.15, "DD-PBE0": -0.68, "HISS": -0.48, "HSE06, relaxed": -0.17}}, {"hydrogen_is": "a hydroxyl", "hydrogen": [{"nearest_O_Å": 0.985, "next_O_Å": 1.75, "between_those_O_Å": 2.7, "nearest_O's_metals": "Ga at 1.84 Å (4 O), Zn at 2.01 Å (4 O)", "Bader_charge_e": 0.62}], "trapped_electrons": {"of_the_highest_filled_level": "Zn with 3 O has 25% (and gains 0.60 e), Zn with 3 O has 23% (and gains 0.53 e)", "closest_of_those_metals": "Zn–Zn at 2.38 Å, against 3.24 in the perfect film"}, "H's_wavenumbers_cm⁻¹": [3280, 1004, 786], "film's_change": {"furthest_move": "O by 2.11 Å", "move_over_0.5_Å": "2 O and 5 Zn", "bonds_broken": "6 Zn–O", "bonds_made": "4 Zn–O"}, "atoms_within_3.5_Å_xyz": "H 0.00 0.00 0.00; O -0.26 0.03 -0.95; O 0.41 -0.59 1.59; Zn 0.64 1.34 1.95; Ga 0.29 1.37 -2.08; Ga 1.38 -1.94 0.86; Zn -0.25 -1.75 -1.88; Zn -1.34 -0.61 2.46; O 0.48 -2.84 -0.47; O -2.74 -0.67 1.18; Ga -2.96 -0.47 -0.61; Zn 0.12 3.05 0.38; O 2.91 -1.23 0.09; O -2.16 -1.77 -1.67; O 1.88 0.64 -2.67; O -2.75 1.24 -1.40", "formation_energy_eV": {"r²SCAN": 0.2, "HSE06": -0.02, "DD-PBE0": -0.47, "HISS": -0.22, "HSE06, relaxed": -0.04}, "notes": ["The film doesn't go back once this form is undone, but in r²SCAN stays 1.50 eV over where it began, which could hide a gain of its own."]}, {"hydrogen_is": "a hydroxyl", "hydrogen": [{"nearest_O_Å": 1.003, "next_O_Å": 1.67, "between_those_O_Å": 2.66, "nearest_O's_metals": "Zn at 1.98 Å (4 O), Zn at 2.05 Å (4 O), Zn at 2.09 Å (4 O)", "Bader_charge_e": 0.63}], "trapped_electrons": {"of_the_highest_filled_level": "Zn with 2 O has 29% (and gains 0.70 e), Zn with 3 O has 20% (and gains 0.43 e)", "closest_of_those_metals": "Zn–Zn at 2.33 Å, against 5.18 in the perfect film"}, "H's_wavenumbers_cm⁻¹": [2962, 1161, 998], "film's_change": {"furthest_move": "Zn by 2.11 Å", "move_over_0.5_Å": "2 Zn and 3 O", "bonds_broken": "5 Zn–O", "bonds_made": "4 Zn–O"}, "atoms_within_3.5_Å_xyz": "H 0.00 0.00 0.00; O 0.37 0.47 -0.81; O -0.82 -0.44 1.39; Ga -2.40 -0.11 0.51; Zn 2.37 0.02 -0.68; Zn -0.38 2.39 -0.47; Zn 0.15 0.04 -2.73; O -2.38 1.65 -0.27; O 0.25 2.65 1.30; O -2.52 -1.53 -0.71; O 0.36 -2.91 -1.09; Ga -1.22 -2.37 -1.73; Ga -0.81 0.31 3.06; O 3.03 0.67 1.05; Zn 1.82 1.80 2.15", "formation_energy_eV": {"r²SCAN": 0.39, "HSE06": 0.14, "DD-PBE0": -0.37, "HISS": -0.17, "HSE06, relaxed": 0.11}, "notes": ["The film doesn't go back once this form is undone, but in r²SCAN stays 0.15 eV over where it began, which could hide a gain of its own."]}], "that_level_with_the_lower_of_H⁻_and_a_hydroxyl_beside_two_trapped_electrons_eV": {"r²SCAN": 0.36, "HSE06": 0.08, "DD-PBE0": -0.43, "HISS": -0.25, "HSE06, relaxed": 0.06}, "methods_agree_on_that_one's_sign": false, "notes": ["The defect was undone at 79 minima of charge +1, and gains of up to 0.05 eV were added back at 15 of all 388."], "run_times": ["rough r²SCAN relaxations of a search, in our DFT code, 171 runs (162 to 163 atoms): 54 to 2,793 s each on 4 vCPUs (AMD EPYC, Intel Xeon).", "r²SCAN single points at the search's sites, with the search for lower states, in our DFT code, 4 runs (163 atoms): 58 to 98 s each on one H100.", "r²SCAN relaxation and single point, in our DFT code, 17 runs (162 to 163 atoms): 140 to 585 s each on 8 vCPUs (AMD EPYC, Intel Xeon).", "single points in HSE06, DD-PBE0, HISS, with the search for lower states, in our DFT code, 33 runs (162 to 163 atoms): 38 to 65 s each on one H100.", "HSE06 relaxation and single point, in our DFT code, 14 runs (162 to 163 atoms): 22 to 33 s each on one H100.", "single points in r²SCAN, HSE06, DD-PBE0, HISS, with the search for lower states, in our DFT code (162 atoms): 117 s on one H100.", "single points in HSE06, with the search for lower states, in our DFT code (162 atoms): 39 s on one H100.", "the whole cell's rough r²SCAN force constants, by finite differences, in our DFT code, 27 runs (163 atoms): 113 to 161 s each on one H100.", "r²SCAN saddle search and single point, in our DFT code, 19 runs (163 atoms): 174 to 576 s each on 8 vCPUs (AMD EPYC, Intel Xeon).", "HSE06 saddle search and single point, in our DFT code, 19 runs (163 atoms): 23 to 55 s each on one H100.", "the molecule H₂ in each method, in our DFT code (2 atoms): 50 s on one H200.", "r²SCAN force constants by finite differences, in our DFT code, 13 runs (163 atoms): 205 to 1,257 s each on 8 vCPUs (AMD EPYC, Intel Xeon)."]}